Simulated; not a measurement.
{"formula": "BaAg2SnSeS3", "space_group": "P1", "property": "point defect", "of": {"defect": "S vacancy", "site": ["S", "1a", 0.5612, 0.6531, 0.4849]}, "method": {"name": "DD-RSH-CAM supercell at one k-point, with the atoms held where r²SCAN+rVV10 left them after a search in PBEsol, and corrected for its size", "program": "VASP 6.6.1, with our DFT code for the band gap and the permittivities, and pydefect 0.10.1 for the correction", "known_error": "Seven anion vacancies' levels were 0.2 eV from measured ones on average."}, "notes": ["The remaining notes are on the crystal's structure and ground state.", "r²SCAN+rVV10 puts Cu's and Ag's filled d levels too high, so such a compound's gap is typically 0.6 to 1.1 eV too narrow, and can close."], "caution": "Some of these results are doubtful; see the notes after them.", "structure": {"cell": {"a": 6.4, "b": 6.44, "c": 6.487, "alpha": 115.2, "beta": 111.86, "gamma": 101.19}, "sites": [["Ag", "1a", 0, 0, 0], ["Ag", "1a", 0.3861, 0.356, 1.0005], ["Ba", "1a", 0.7019, 0.1931, 0.512], ["Sn", "1a", 0.1956, 0.6853, 0.4907], ["Se", "1a", 0.2312, 0.7214, 0.9069], ["S", "1a", 0.1741, 0.0612, 0.5101], ["S", "1a", 0.5612, 0.6531, 0.4849], ["S", "1a", 0.8306, 0.3162, 0.105]], "relaxed_in": "r²SCAN+rVV10", "starting_structure": "a calculated one from the Open Quantum Materials Database"}, "values": {"host_band_gap_eV": 1.69, "stable_charges": [0], "further_charges_may_be_stable": true, "transition_levels": []}, "ground_state": {"method": "r²SCAN+rVV10", "program": "our DFT code", "energy_above_hull_meV_per_atom": 4, "magnetic_order": "none"}, "notes_on_the_results": {"notes": ["Charges from +2 to 0 were calculated, in a supercell of 48 atoms whose images lie 10.9 Å apart. There, at one mean-value k-point, away from Γ, VASP relaxed eight defect structures with PBEsol, and then, with r²SCAN+rVV10, the best at each charge that the defect held. A relaxation stops, often at its first step in the second functional, once it is predicted to gain under 4 meV more in the first or 8 meV in the second, and that gain is counted. One that runs out of steps may have up to 50 meV left. The size correction (after Kumagai and Oba) uses a static permittivity of 10.1 to 14.6 by axis. Of three sites it is on the one that is lowest at a charge of +2, by 0.06 and 0.23 eV in PBEsol. Its other charges were started only there, and on another site its levels may differ.", "VASP then ran DD-RSH-CAM on one of the defect's structures and on the perfect cell, with the atoms held. Those are the states that were stable in r²SCAN or might become so, and the hybrid hasn't tested any other charge. The valence-band top is the perfect cell's highest level, moved by r²SCAN's step from its k-point to the true top, and the gap of 1.7 eV is DD-RSH-CAM's by our DFT code. These values leave out spin–orbit coupling, which hardly changes the ground state's gap. DD-RSH-CAM's share of exact exchange falls from 100% at short range to 16% at long range, which is the inverse of the crystal's electronic permittivity, and is half way between at 0.4 Å.", "The defect is neutral at every Fermi level, with no level found in the gap. No positive state was found to be stable in the gap. No negative state was found to be stable in the gap.", "Counting from the valence-band top, the study from r²SCAN+rVV10's energies, in HSE06's gap of 1.2 eV, has no level in the gap.", "At a charge of 0, its nearest Sn (at first 2.40 Å away) moves about 0.5 Å inwards, and its 2 nearest Ag (at first 2.49 to 2.87 Å away) move by up to 0.3 Å outwards and 0.3 Å inwards.", "No run was made at a negative charge, since the search stops where PBEsol shows no level of the defect's own for more electrons, so such a state isn't ruled out."]}, "run_times": {"this_property": ["Our DFT code, r²SCAN DFPT permittivity and Born charges with their ground state (8 atoms, 5×5×5 k-mesh, further k-points of its own for the field's response): 62 s on 16 vCPUs (AMD EPYC).", "Our DFT code, RPA@r²SCAN dielectric matrix at one q-point with its ground state (8 atoms, 4 k-points, 850 empty bands, 150 eV screening cutoff): 25 s on 16 vCPUs (AMD EPYC).", "Our DFT code, DD-RSH-CAM single point (8 atoms, 100 k-points): 3.5 min on 16 vCPUs (AMD EPYC).", "Our DFT code, DD-RSH-CAM's screened stand-in single point with band energies (8 atoms, 100 k-points, bands at 1 k-point): 6.1 min on 16 vCPUs (AMD EPYC).", "Our DFT code, r²SCAN single point (8 atoms, 4×4×4 k-mesh): 13 s on 4 vCPUs (AMD EPYC).", "Our DFT code, r²SCAN single point (8 atoms, 6×6×6 k-mesh): 13 s on 16 vCPUs (AMD EPYC).", "Our DFT code, r²SCAN single point with band energies (8 atoms, 5×5×5 k-mesh, bands at 373 k-points): 24 s on 16 vCPUs (AMD EPYC).", "Our DFT code, r²SCAN single point with band energies, 2 runs (8 atoms, 5×5×5 k-mesh): 21 s (bands at 15 k-points) and 25 s (bands at 30 k-points) on 4 vCPUs (AMD EPYC).", "Our DFT code, HSE06 single point with band energies (8 atoms, 100 k-points, bands at 2 k-points): 5.1 min on 16 vCPUs (AMD EPYC).", "Our DFT code, r²SCAN single point with band energies (8 atoms, 5×5×5 k-mesh, bands at 4 k-points): 26 s on 4 vCPUs (AMD EPYC).", "Our DFT code, r²SCAN DFPT Γ-point phonons, permittivity and Born charges with their ground state (8 atoms, 5×5×5 k-mesh, further k-points of its own for the field's response): 73 s on 16 vCPUs (AMD EPYC).", "pydefect, finite-size charge corrections, 5 runs: 2 s each on 4 vCPUs (AMD EPYC), summing to 10 s.", "Its runs, timed or not, include those on the perfect crystal, and the semilocal search for the defect's structures."]}}